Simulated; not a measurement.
{"formula": "Co2P5O16", "space_group": "P2/c", "property": "refractive index and optical absorption", "method": {"name": "r²SCAN+U by independent particles, moved to HSE06's gap, without excitons, local fields, phonons or spin–orbit coupling", "program": "dft", "known_error": "In our test on pyrite, in which so large a shift was set by d levels, this method put the edge of absorption over 1 eV too high."}, "notes": ["The onsets share the error of HSE06's gap. We have no test on such magnets, and in our tests on 44 magnetic insulators of 3d metals HSE06 missed the measured gap by 0.7 eV on average.", "Coordinates of k are in the reciprocal axes of the conventional cell.", "The remaining notes are on the crystal's structure and ground state.", "r²SCAN+U can choose the wrong magnetic order, or give one to a crystal that really has none."], "caution": "Some of these results are doubtful; see the notes after them.", "structure": {"cell": {"a": 4.845, "b": 6.545, "c": 18.322, "beta": 91.15}, "sites": [["Co", "4g", 0.2388, 0.1794, 0.4072], ["P", "2e", 0, 0.247, 0.25], ["P", "4g", 0.2532, 0.1289, 0.5747], ["P", "4g", 0.2734, 0.4521, 0.1307], ["O", "4g", 0.0489, 0.0545, 0.9357], ["O", "4g", 0.0775, 0.3471, 0.0791], ["O", "4g", 0.1409, 0.1227, 0.3079], ["O", "4g", 0.2111, 0.4002, 0.2138], ["O", "4g", 0.2225, 0.3099, 0.6332], ["O", "4g", 0.3507, 0.2243, 0.5048], ["O", "4g", 0.4228, 0.4219, 0.3802], ["O", "4g", 0.4395, 0.0232, 0.1119]], "relaxed_in": "r²SCAN+U (U = 2.3 eV on Co)", "starting_structure": "a calculated one from the Materials Project"}, "values": {"refractive_index_at_long_wavelengths": 2.01, "electronic_permittivity": 4.07, "refractive_index_at_589_nm": 1.29, "refractive_index_at_589_nm_by_polarisation": {"at 24° from c": 0.57, "along b": 1.51, "at 25° from a": 1.81}, "birefringence_at_long_wavelengths": 0.209, "birefringence_at_589_nm": 1.236, "abbe_number": null, "onset_of_direct_absorption_at_1_per_μm_eV": 1.35, "onset_above_band_gap_eV": 0.12, "onset_of_direct_absorption_at_10_per_μm_eV": 1.44, "direct_absorption_at_589_nm_per_μm": 14, "efficiency_of_an_ideal_solar_cell_0.5_μm_thick_by_direct_absorption_percent": 29.3}, "ground_state": {"method": "r²SCAN+U", "program": "dft", "energy_above_hull_meV_per_atom": 58, "magnetic_order": "ferromagnetic", "kind_of_order_is_decided_in_this_method": false}, "notes_on_the_results": {"notes": ["The shift to HSE06's gap, of 0.89 eV, is probably set by d or f levels. It would then be false for the other transitions, and this spectrum far from the real one.", "Every transition is moved up by 0.89 eV, which makes the least direct gap 1.26 eV, as in HSE06. The band gap in HSE06 is 1.23 eV, and without phonons nothing is absorbed between the two.", "The transition across r²SCAN+U's least direct gap, at the zone-boundary point k = (0.5, 0, 0), is forbidden or nearly so: its Kane energy 2|p|²/m is under 0.01 eV. No transition at that point up to 3.0 eV higher has a mean Kane energy of 1 eV.", "The polarisations' onsets lie close together: their spread, from where one reaches 1 per μm to where all do, is 0.04 eV.", "Up to 8 eV, the mean ε₂, smoothed by 0.1 eV, has peaks of 5.0 at 1.6 eV, 2.4 at 4.9 eV, 2.3 at 5.5 eV and 0.82 at 6.9 eV.", "Light of 589 nm lies above the direct gap, so the index there is the real part of a complex one, which we haven't tested and which can change fast with the wavelength. The mean index rises by 0.0204 from 656 to 486 nm, for an Abbe number of 13.9, which doesn't count, since the crystal absorbs at or near those wavelengths.", "The mean indices, the absorption, its onsets and the efficiency are from n and k averaged over the three principal polarisations, whose permittivities are the eigenvalues of the complex tensor. The electronic permittivity is the mean of those eigenvalues in the static limit, and so needn't be the mean index squared. At 589 nm the three polarisations have indices of 0.58, 1.51 and 1.78, and coefficients 4πk/λ of 26, 7.1 and 7.9 per μm. The principal polarisations aren't all linear here, so their indices differ from those of linear ones, which give the birefringence. Where the polarisations differ much, a real film or powder can be far from their mean, depending on its grains' size and orientation. Strong transitions at lower photon energies push at least one polarisation's ε₁ near or below zero there. Local fields and those transitions' lifetimes would move and weaken that resonance, so the values at this wavelength are only rough.", "Sunlight (AM1.5G) offers 38.7 mA/cm² above the band gap of 1.23 eV, of which a film 500 nm thick on a mirror, with no reflection at its front, absorbs 34.2. With only the radiative loss of a perfect absorber with that gap, a film's efficiency would be 29.3%. That is as uncertain as the absorption near the edge.", "The shift exceeds the gap that it corrects, so the strength of the absorption near the edge is uncertain. Where that absorption is strong, the index is uncertain too, even at long wavelengths. In a magnet one shift for all transitions is crude, and those within an ion's own shell, which colour many such crystals, are missing.", "If this gap lies between the filled and the empty d levels of Co, HSE06 may overstate it, since in pyrite it sets such levels over 1 eV farther apart than GW does (Zhang and Jiang, 2021, Front. Chem. 9, 747972). The onsets would then be too high, and the index too low.", "The remaining notes are on the crystal's structure and ground state.", "The magnetic order is undecided, since the lowest states are too close to rank with confidence.", "The gap depends on the order: in r²SCAN+U and on the same k-points, another state, with opposed spins and no net moment, has a gap that is 0.06 eV wider.", "Where a spin is spread over several atoms, as here, the gap in r²SCAN+U was mostly from a tenth to nearly all of HSE06's in our tests."]}, "run_times": {"this_property": ["HSE06 single point with band energies (46 atoms, 18 k-points, bands at 6 k-points, spin-polarised): 1.8 min on 32 vCPUs (AMD EPYC).", "r²SCAN+U single point with independent-particle optics (46 atoms, 64 k-points, 16-point k-mesh for the optics, 305 bands, k·p interpolation between the k-points, spin-polarised): 1.9 min on 16 vCPUs (AMD EPYC).", "r²SCAN+U single point with independent-particle optics (46 atoms, 64 k-points, 1 k-point for the optics, 72 empty bands, spin-polarised): 3.9 min on 16 vCPUs (AMD EPYC).", "Together these used 2.5 vCPU-hours."]}}